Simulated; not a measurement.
{"formula": "Ti4Ge2CN", "space_group": "P-3m1", "property": "Bader charges", "method": {"name": "r²SCAN, with Bader's analysis of the density", "program": "our DFT code", "known_error": "In our tests on over 100 crystals, our DFT code's and VASP's mean charges of an element differed by 0.01 e in the median, and by about 0.3 e at most, in perchlorates, where our DFT code's match a calculation with all the electrons."}, "notes": ["A Bader charge is not an oxidation state: in a salt it's usually smaller, and in an alloy it also counts how the atoms share the space.", "Our own script averages the atoms' charges, and gives any maximum of the density on a bond between two like atoms of a non-metal or metalloid to those atoms.", "Electrons between the atoms, as in an electride, count as an atom's unless the density has a maximum there."], "values": {"mean_charges_e": {"Ti": 1.51, "Ge": -1.06, "C": -2.03, "N": -1.91}, "mean_basin_volumes_Å3": {"Ti": 9.3, "Ge": 21.1, "C": 12.8, "N": 11.7}}, "structure": {"cell": {"a": 3.056, "c": 12.865}, "sites": [["Ti", "2d", "1/3", "2/3", 0.0904], ["Ti", "2d", "1/3", "2/3", 0.4113], ["Ge", "2d", "1/3", "2/3", 0.7486], ["C", "1a", 0, 0, 0], ["N", "1b", 0, 0, 0.5]], "relaxed_in": "r²SCAN", "starting_structure": "a calculated one from the Open Quantum Materials Database"}, "ground_state": {"method": "r²SCAN", "program": "our DFT code", "energy_above_hull_meV_per_atom": 14, "magnetic_order": "none"}, "run_times": {"this_property": ["Our DFT code, r²SCAN single point with Bader charges (8 atoms, 972 k-points): 20 s on 4 vCPUs (AMD EPYC)."]}}